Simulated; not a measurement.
{"formula": "Cu2In2O5", "space_group": "P2/c", "property": "relaxed structure and formation energy", "method": {"name": "r²SCAN", "program": "dft", "known_error": "On oxides and halides in our tests, it missed measured formation enthalpies by 0.07 eV per atom and volumes by 1% on average. Its competing phases and elements may have used any of our builds. Put on one zero, their energies agreed within 0.13 meV per atom in nine of ten, but about one magnetic run in fifty ended in another state."}, "notes": ["A learned potential took the relaxation's first steps, and DFT finished it. No distortion of lower symmetry was looked for, except any that an order of spins or orbitals brings, so the crystal may be unstable against one.", "The hull is built from a list of measured and predicted phases of these elements, in the same method. Most of those were relaxed by a learned potential and then loosely by DFT, which in a few left the potential's cell as it was.", "In our tests the cohesive energies of 22 transition metals missed by 0.4 eV per atom on average, and a compound carries its elements' errors in proportion.", "A label such as Cu1 counts that element's sites, in the structure's order.", "The formation energy is relative to fcc Cu, tetragonal In and O₂ molecules.", "The relaxed crystal is itself among the listed phases, one from the Materials Project.", "r²SCAN can choose the wrong magnetic order, or give one to a crystal that really has none."], "caution": "Some of these results are doubtful; see the notes after them.", "values": {"formation_energy_eV_per_atom": -1.346, "energy_above_hull_meV_per_atom": 25, "cohesive_energy_eV_per_atom": 4.32, "band_gap_eV": 1.05, "gap_is_direct": false, "least_direct_gap_eV": 1.1, "density_g_per_cm3": 6.76, "volume_Å3_per_atom": 11.91, "magnetic_order": "ferrimagnetic", "kind_of_order_is_decided_in_this_method": true, "net_moment_μB_per_formula_unit": 0.0, "dimensions_of_bonding": 3, "is_polar": false, "nearest_neighbours_Å": {"Cu–O": 1.92, "In–O": 2.13}, "neighbours": {"Cu1 and Cu2": "5 O (4 at 1.92 to 1.97 and 1 at 2.66 Å)", "In1 and In2": "6 O at 2.13 to 2.25 Å [InO₆ octahedron, angles 76 to 108°]", "O1 and O2": "4 Cu (2 at 1.94 and 2 at 2.66 Å, the nearest two 108° apart) and 2 In at 2.25 Å", "O3 and O6": "2 Cu at 1.92 to 1.97 Å and 2 In at 2.16 to 2.19 Å", "O4 and O5": "1 Cu at 1.97 Å and 3 In at 2.13 to 2.24 Å"}, "shortest_distances_of_other_pairs_Å": {"Cu–Cu": 2.83, "Cu–In": 3.09, "In–In": 3.3}, "lowest_mixture_of_other_formulas": [{"formula": "In2O3", "space_group": "Ia-3", "share_of_atoms": 0.556, "formation_energy_eV_per_atom": -1.851, "structure_is_from": "the Materials Project"}, {"formula": "CuO", "space_group": "C2/c", "share_of_atoms": 0.444, "formation_energy_eV_per_atom": -0.771, "structure_is_from": "the Materials Project"}], "energy_above_that_mixture_meV_per_atom": 25}, "measured": ["Measured on In2Cu2O5 (Pna21): volume 11.85 Å³/atom (diffraction)."], "structure": {"cell": {"a": 13.386, "b": 3.296, "c": 10.577, "beta": 113.24}, "sites": [["Cu", "4g", 0.053, 0.0948, 0.4112], ["Cu", "4g", 0.4468, 0.4114, 0.3581], ["In", "4g", 0.165, 0.4574, 0.7459], ["In", "4g", 0.3354, 0.0364, 0.5811], ["O", "2e", 0, 0.4429, 0.25], ["O", "2f", 0.5, 0.0646, 0.25], ["O", "4g", 0.0973, 0.0406, 0.1025], ["O", "4g", 0.1938, 0.0423, 0.3941], ["O", "4g", 0.3064, 0.4766, 0.2007], ["O", "4g", 0.4027, 0.4569, 0.0051]], "relaxed_in": "r²SCAN", "before_relaxation": {"source": "a calculated one from the Alexandria database", "space_group": "P2/c", "cell": {"a": 13.568, "b": 3.347, "c": 10.722, "beta": 113.26}, "sites": [["Cu", "4g", 0.0532, 0.0895, 0.4111], ["Cu", "4g", 0.4465, 0.4157, 0.3577], ["In", "4g", 0.1648, 0.4617, 0.7454], ["In", "4g", 0.3356, 0.0329, 0.5807], ["O", "2e", 0, 0.4314, 0.25], ["O", "2f", 0.5, 0.0755, 0.25], ["O", "4g", 0.0971, 0.0362, 0.1029], ["O", "4g", 0.1938, 0.038, 0.3934], ["O", "4g", 0.3063, 0.4796, 0.1997], ["O", "4g", 0.4029, 0.4616, 0.0057]]}}, "notes_on_the_results": {"notes": ["Through its 5 O, each Cu shares edges with 2 Cu and 4 In, and corners with 4 Cu (Cu–O–Cu 90 to 162°) and 3 In. Through its 6 O, each In shares edges with 4 Cu and 2 In, and corners with 3 Cu and 5 In (In–O–In 116 to 163°).", "Another structure of this formula, a measured one (COD 2002190) in space group Pna2_1, is level with the crystal, and has nearly the same volume.", "Its opposed Cu moments are equal, as in an antiferromagnet, and it counts as ferrimagnetic only because no symmetry relates their sites.", "The band gap is indirect, from the zone-boundary point k = (0.5, 0.5, 0) to Γ. Both edges of the gap belong to the spin of the positive moments. The least direct gap within one spin lies at Γ. Here k is in the reciprocal axes of the conventional cell.", "Without a U, the gap in r²SCAN of a compound with moments on an open d shell can be several times too narrow."]}, "run_times": {"relaxation_and_ground_state": ["The learned potential PET-MAD, first guess at the structure, which DFT may not use (36 atoms): 14 s on 4 vCPUs (AMD EPYC).", "r²SCAN single point, 60 runs (spin-polarised): from 11 s (36 atoms, 24 k-points, light settings) to 37 s (36 atoms, 96 k-points) on 16 vCPUs, summing to 18 min.", "r²SCAN single point (36 atoms, 24 k-points, light settings): 20 s on 4 vCPUs (AMD EPYC).", "r²SCAN relaxation (36 atoms, 48 k-points, spin-polarised, 6 steps): 42 s on 16 vCPUs (AMD EPYC).", "r²SCAN single point with band energies, 2 runs (36 atoms, 96 k-points, spin-polarised): 35 s (bands at 27 k-points) and 69 s (bands at 77 k-points) on 16 vCPUs (AMD EPYC).", "Together these used 5.4 vCPU-hours."]}}